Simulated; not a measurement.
{"formula": "K3Ta2AsS11", "space_group": "Cc", "property": "the band gap in LAK, TASK, mTASK or HLE17, semilocal stand-ins for a hybrid", "method": {"name": "a meta-GGA made for gaps, starting from the crystal as relaxed in r²SCAN", "program": "VASP 6.6.1", "settings": {"functional": "TASK"}, "run_in": "TASK", "in_general": "Each meta-GGA is self-consistent on the ground state's structure and magnetic order, without spin–orbit coupling. Against measured gaps, our mean signed errors for s–p semiconductors and for insulators over 4.5 eV were: TASK +0.1 and −0.5 eV, mTASK +0.4 and +0.5, LAK −0.2 and −2.4, HLE17 −0.3 and −1.7, and r²SCAN −0.6 and −2.5. All were low for oxides with empty d shells, and TASK averaged −0.7 in oxides and fluorides. VASP gives the levels, and our own scripts find the band edges. Any check in GPAW calls Libxc through a wrapper of our own for LAK and HLE17, and makes some of its PAW files afresh."}, "values": {"band_gap_in_TASK_in_eV": 2.53, "excess_of_the_least_direct_gap_over_the_band_gap_in_TASK_in_eV": 0.06}, "structure": {"cell": {"a": 14.444, "b": 12.679, "c": 9.607, "beta": 99.81}, "sites": [["K", "4a", 0, 0.0661, 0], ["K", "4a", 0.1236, 0.413, 0.7592], ["K", "4a", 0.2455, 0.0709, 0.6598], ["Ta", "4a", 0.1998, 0.23, 0.2801], ["Ta", "4a", 0.3892, 0.2914, 0.098], ["As", "4a", 0.4626, 0.1496, 0.8344], ["S", "4a", 0.0368, 0.1667, 0.6865], ["S", "4a", 0.0974, 0.3024, 0.0721], ["S", "4a", 0.1176, 0.3488, 0.4263], ["S", "4a", 0.1327, 0.0803, 0.3324], ["S", "4a", 0.2048, 0.2047, 0.0263], ["S", "4a", 0.3028, 0.4562, 0.0386], ["S", "4a", 0.3077, 0.4066, 0.2444], ["S", "4a", 0.3315, 0.2506, 0.4795], ["S", "4a", 0.3668, 0.1666, 0.3103], ["S", "4a", 0.4001, 0.3104, 0.844], ["S", "4a", 0.4066, 0.0993, 0.0324]], "relaxed_in": "r²SCAN", "starting_structure": "a measured one from the Crystallography Open Database"}, "notes_on_the_results": {"notes": ["Band gap in TASK, by VASP, on the structure that r²SCAN gave: 2.53 eV, indirect, from the zone-boundary point k = (1, 0, 0) to a point near k = (0.84, 0, −0.58). At their nearest, the two edges' k-points lie 0.28 Å⁻¹ apart. The least direct gap is 2.58 eV, at a point near k = (0.64, 0.01, 0.4). Here k is in the reciprocal axes of the conventional cell.", "Band gap in r²SCAN itself, by our DFT code in the ground state: 2.13 eV, indirect, from the zone-boundary point k = (1, 0, 0) to a point near k = (0.86, 0, −0.58)."]}, "run_times": {"this_calculation": ["VASP, TASK ground state and band-edge search (34 atoms, 12 k-points): 81 min on 16 vCPUs (AMD EPYC)."]}}